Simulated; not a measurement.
{"formula": "MgSiAs2", "space_group": "I-42d", "property": "quasiparticle band gap", "method": {"name": "G₀W₀ from r²SCAN, without phonons or spin–orbit coupling, but for the values that name the coupling", "program": "dft", "known_error": "In our tests on 44 semiconductors without heavy atoms, none an oxide, G₀W₀ from r²SCAN missed the measured band gap by 0.15 eV on average, and was more often too wide."}, "notes": ["For the gap with spin–orbit coupling, each band edge is moved as the coupling moves it in r²SCAN.", "The DFT code gives the quasiparticle levels, and our own scripts extrapolate them in plane waves and k-points and interpolate them onto a denser mesh of k-points."], "structure": {"cell": {"a": 5.917, "c": 10.686}, "sites": [["Mg", "4a", 0, 0, 0], ["Si", "4b", 0, 0, 0.5], ["As", "8d", 0.2865, 0.25, 0.125]], "relaxed_in": "r²SCAN", "starting_structure": "a calculated one from the Materials Project"}, "values": {"band_gap_eV": 2.17, "gap_type": "direct", "valence_top_at": "Γ", "conduction_bottom_at": "Γ", "least_direct_gap_eV": 2.17, "numerical_error_eV": 0.08, "quasiparticle_weight_at_valence_top": 0.77, "quasiparticle_weight_at_conduction_bottom": 0.79, "gap_between_the_same_states_in_r²SCAN_eV": 1.52, "gap_between_the_same_states_with_bare_exchange_eV": 6.5, "band_gap_with_spin_orbit_eV": 2.13, "least_direct_gap_with_spin_orbit_eV": 2.13}, "measured": ["Measured: band gap 1.83 eV.", "Measured: optical gap 1.83 eV (at an unstated temperature)."], "ground_state": {"method": "r²SCAN", "program": "dft", "energy_above_hull_meV_per_atom": 0, "band_gap_eV": 1.52, "magnetic_order": "none"}, "notes_on_the_results": {"notes": ["On 32 k-points, with the screening and the empty bands cut off at 100 eV, G₀W₀'s gap is an unconverged 1.85 eV. Extrapolating the mesh, from 16 and 32 points, changes that by +0.08 eV. Extrapolating the basis, by runs with harder PAW files and cutoffs of up to 260 eV on a coarser mesh, and by a remainder that is fitted to higher cutoffs in small cells, changes it by +0.24 eV. The numerical error is about ±0.08 eV, mostly from the k-mesh."]}, "run_times": {"this_property": ["G₀W₀@r²SCAN quasiparticle energies with their ground state, 6 runs (8 atoms): from 30 s (4 k-points, 469 bands, 100 eV screening cutoff) to 30 min (4 k-points, 1,825 bands, 260 eV screening cutoff) on 4 vCPUs (AMD EPYC), summing to 36 min.", "r²SCAN single point with band energies, 2 runs (8 atoms, 75 k-points): 6 s (bands at 1 k-point) and 10 s (bands at 5 k-points) on 4 vCPUs.", "r²SCAN+SOC single point with band energies (8 atoms, 75 k-points, with a search for the band edges): 28 s on 16 vCPUs (AMD EPYC).", "Together these used 2.6 vCPU-hours."]}}